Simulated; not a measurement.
{"material": "amorphous SiO₂/largely crystalline HfO₂ with an oxide layer of 50% Be and 50% Mg", "family": "dipole layers between amorphous silica and largely crystalline hafnia", "design": {"dopant": "Mg", "codopant": "Be", "share": 50}, "added_cations_1e14_per_cm2": {"Be": 3.63, "Mg": 3.63}, "method": "Learned potentials made this structure. NEP89 quenched the two films, and PET-MAD relaxed them, and then, with every mass set to 25 u, melted the middle of the stack at 5000 K, held it at 3200 K for 4.5 ps, cooled it to 1400 K in 9 ps and then to 100 K, and relaxed it. r²SCAN at 500 eV (PAW, Γ point, dipole correction) then relaxed it for up to 12 steps, towards 0.12 eV/Å. Atoms tagged 0 stayed where the potentials put them, and those tagged 2 moved as one body. The undoped stacks' and crystalline oxides' values were calculated beforehand in the DFT code, with the same PAW files. A threshold shift is the vacuum step of a blank, which is the same stack with a layer of HfO₂, less this stack's.", "check_against_measurements": "This method missed its check: for six elements, differences between mean shifts were 0.32 V off, where 0.25 was allowed and predicting no change gives 0.44. That supports a large change's direction, and not its size. The other quantities are unchecked. No measured shift was compared for Be.", "limits": "There is no silicon channel, gate metal or fixed charge, and the layer was put at the interface by hand. The potentials have no explicit long-range electrostatics. PET-MAD's energies favour large dipoles more than r²SCAN's do, so it probably exaggerates differences between layers. The slab's free faces can set its gap. The melt's height is fixed by an assumed volume for each oxide, which the added thickness mostly repeats.", "note": "This is one small glass. Its step scatters from glass to glass by 0.6 to 1.2 V, depending on the layer, so only the mean of many is a prediction. A state's shares are as the DFT code divides it among the atoms, and another division would give other shares.", "zero_of_the_shifts": "The blank only adds HfO₂ to HfO₂, which should shift nothing, yet its vacuum step lies 0.26 ± 0.05 V from that of the stack with no layer, for an unknown cause. So the zero of these shifts is unsure by about that much, and those from the blank were mostly more negative than the measured ones. This layer's mean shift is negative from the blank and positive from the stack with no layer, so the calculation doesn't show which way it moves a threshold.", "threshold_shift_of_all_cells_V": {"mean": -0.134, "standard_error": 0.073, "cells": 125, "mean_from_the_stack_with_no_layer": 0.137}, "r2SCAN": {"vacuum_step_hafnia_less_silica_eV": -1.88, "slab_gap_eV": 3.96, "highest_filled_state_shares": {"Si": 0.04, "O": 0.95, "Hf": 0.0, "Mg": 0.01, "Be": 0.0}, "lowest_empty_state_shares": {"Si": 0.0, "O": 0.39, "Hf": 0.61, "Mg": 0.0, "Be": 0.0}, "threshold_shift_V": 0.507, "largest_force_left_eV_per_angstrom": 0.09, "dopants": {"Be": {"effective_coordination_number": 3.28, "oxygen_bond_angstrom": 1.585, "share_of_its_oxygens_on_Si": 0.58, "share_of_its_oxygens_on_Hf": 0.5}, "Mg": {"effective_coordination_number": 4.26, "oxygen_bond_angstrom": 2.011, "share_of_its_oxygens_on_Si": 0.39, "share_of_its_oxygens_on_Hf": 0.56}}, "Si_O_Si_bridges": 41, "oxygens_on_one_Si": 14, "O_O_bonds": 0}, "structure_from_the_learned_potentials": {"cell_angstrom": [10.5, 10.5, 28.0], "elements": "Si Si Si O Si O Si O O O O Si Si Si Si O O Si O Si Si O O Si O Si O O Si O O Si O Si O Si Si O Si Si Si O O O O O O O O Si O O O O Si O O O O O O O O O O O O O O O O O O Hf Hf O O O O O O O O O Hf O O O O O O O O Hf O O O Hf O Hf O O Hf O Hf Hf Hf O O O Hf O O Hf Hf O O Hf O O Hf Hf O O O Hf Hf O O Hf Hf O Hf O O O O Hf Hf O O Hf O O O Mg Be O Mg O Mg O O O Be Mg Be O O Be", "tags": "1011110001110111010111011010011010000100011100000101010010010000010101112111121121112221222121112212112211222222221122221121211112112121121212211111111111111111", "positions_angstrom": [[2.462, 6.62, 11.816], [4.583, 10.281, 6.347], [7.5, 5.854, 10.773], [8.684, 2.132, 12.004], [9.728, 1.042, 11.44], [8.068, 4.367, 10.302], [7.96, 3.932, 8.733], [3.571, 0.845, 5.589], [2.392, 4.998, 7.851], [4.439, 3.647, 13.682], [6.308, 6.688, 9.969], [10.22, 10.428, 14.303], [2.43, 1.911, 6.106], [6.459, 0.392, 14.706], [4.868, 2.998, 10.685], [2.918, 0.705, 10.023], [4.439, 0.126, 7.95], [0.817, 5.007, 13.78], [9.932, 1.533, 7.605], [2.374, 1.351, 11.391], [7.121, 2.046, 12.482], [3.504, 5.623, 12.527], [4.771, 2.489, 9.128], [2.551, 9.422, 13.371], [7.156, 5.804, 12.346], [3.667, 1.329, 8.752], [2.784, 6.553, 10.191], [2.744, 3.464, 5.678], [8.448, 7.494, 6.904], [1.147, 5.792, 15.154], [10.194, 1.472, 14.888], [3.612, 7.319, 6.634], [1.006, 6.019, 12.445], [7.721, 10.218, 6.166], [0.664, 5.128, 5.985], [2.115, 6.365, 8.683], [6.062, 6.389, 8.373], [7.125, 3.215, 13.593], [2.249, 4.91, 6.226], [8.604, 1.15, 8.459], [9.87, 1.815, 6.002], [5.27, 4.47, 10.929], [0.081, 8.557, 10.577], [8.829, 6.83, 10.66], [9.361, 3.34, 5.664], [0.924, 1.578, 5.537], [7.606, 2.42, 8.274], [9.434, 7.773, 8.182], [8.337, 8.736, 5.863], [10.029, 7.408, 9.631], [4.711, 6.505, 7.512], [5.979, 2.007, 11.354], [7.852, 10.403, 7.778], [6.926, 0.574, 13.182], [9.651, 4.77, 6.408], [9.295, 4.494, 7.98], [0.572, 6.259, 9.175], [6.132, 10.405, 5.82], [3.072, 6.178, 5.578], [3.294, 2.767, 11.451], [4.128, 8.732, 6.048], [7.008, 7.414, 7.598], [8.808, 6.131, 6.073], [6.715, 4.896, 8.362], [2.352, 7.602, 7.644], [2.609, 8.157, 12.353], [8.712, 0.802, 5.422], [3.575, 9.381, 14.569], [2.51, 1.845, 7.733], [9.112, 0.721, 9.961], [8.335, 7.811, 13.624], [0.757, 1.592, 11.355], [8.662, 1.723, 22.504], [3.392, 6.831, 18.406], [0.146, 8.641, 16.991], [6.76, 6.438, 14.902], [4.525, 1.655, 18.888], [8.631, 3.474, 20.55], [4.236, 10.342, 16.963], [2.115, 5.16, 18.536], [0.977, 8.709, 22.578], [1.669, 7.38, 17.434], [7.32, 5.186, 18.49], [2.075, 1.908, 18.548], [4.786, 5.211, 21.034], [8.665, 8.715, 22.514], [8.629, 10.462, 20.558], [1.047, 9.52, 14.037], [5.906, 3.464, 20.738], [3.416, 1.716, 22.516], [8.634, 6.973, 20.549], [1.282, 10.238, 17.514], [0.661, 6.968, 20.749], [3.373, 3.544, 18.399], [4.683, 3.373, 16.766], [9.884, 5.198, 18.862], [3.417, 8.706, 22.504], [7.375, 6.964, 22.131], [5.005, 1.131, 15.079], [10.041, 5.219, 21.036], [9.792, 4.427, 13.92], [6.997, 7.411, 17.381], [7.37, 3.469, 22.13], [3.382, 6.945, 20.556], [8.52, 6.844, 18.483], [3.066, 0.059, 18.517], [10.042, 8.714, 21.047], [3.376, 10.468, 20.56], [3.377, 3.456, 20.551], [3.415, 5.202, 22.51], [10.042, 1.717, 21.042], [0.975, 1.717, 22.573], [0.972, 5.217, 22.568], [7.373, 10.466, 22.138], [8.655, 3.092, 14.914], [9.696, 6.792, 16.843], [0.654, 3.467, 20.752], [2.126, 10.462, 22.148], [6.226, 8.712, 22.562], [0.655, 10.464, 20.764], [8.572, 3.544, 18.271], [6.221, 5.646, 16.751], [6.22, 5.215, 22.56], [4.549, 6.803, 16.795], [8.662, 5.223, 22.501], [0.736, 5.364, 17.052], [5.885, 1.36, 17.288], [7.415, 1.341, 15.667], [7.229, 2.136, 18.49], [2.125, 6.959, 22.141], [0.831, 1.826, 16.957], [2.448, 1.229, 15.613], [4.785, 1.716, 21.04], [9.571, 8.75, 18.7], [6.223, 1.722, 22.563], [9.84, 1.709, 18.581], [4.144, 8.698, 18.91], [4.793, 8.71, 21.038], [3.457, 2.904, 15.181], [5.901, 10.466, 20.754], [9.59, 9.582, 15.547], [2.126, 3.463, 22.139], [5.907, 6.961, 20.74], [4.614, 5.175, 18.904], [10.036, 3.52, 16.71], [5.569, 8.768, 17.037], [3.2, 4.064, 12.781], [7.596, 4.026, 16.317], [9.525, 8.271, 12.173], [6.451, 9.32, 15.131], [8.344, 0.289, 18.645], [2.747, 0.359, 12.585], [9.653, 10.38, 12.677], [2.063, 3.578, 16.615], [7.246, 8.069, 14.695], [5.42, 5.063, 12.773], [7.691, 6.426, 13.619], [1.922, 3.762, 13.687], [6.7, 10.187, 17.835], [3.679, 0.112, 15.48]]}, "structure_after_r2SCAN": {"cell_angstrom": [10.5, 10.5, 28.0], "elements": "Si Si Si O Si O Si O O O O Si Si Si Si O O Si O Si Si O O Si O Si O O Si O O Si O Si O Si Si O Si Si Si O O O O O O O O Si O O O O Si O O O O O O O O O O O O O O O O O O Hf Hf O O O O O O O O O Hf O O O O O O O O Hf O O O Hf O Hf O O Hf O Hf Hf Hf O O O Hf O O Hf Hf O O Hf O O Hf Hf O O O Hf Hf O O Hf Hf O Hf O O O O Hf Hf O O Hf O O O Mg Be O Mg O Mg O O O Be Mg Be O O Be", "tags": "1011110001110111010111011010011010000100011100000101010010010000010101112111121121112221222121112212112211222222221122221121211112112121121212211111111111111111", "positions_angstrom": [[2.478, 6.719, 11.753], [4.583, 10.281, 6.347], [7.55, 5.88, 10.743], [8.799, 2.194, 11.989], [9.8, 1.087, 11.388], [8.084, 4.372, 10.298], [7.96, 3.932, 8.733], [3.571, 0.845, 5.589], [2.392, 4.998, 7.851], [4.528, 3.74, 13.509], [6.348, 6.711, 9.959], [10.316, 10.504, 14.243], [2.43, 1.911, 6.106], [6.624, 0.415, 14.55], [4.899, 3.05, 10.649], [2.95, 0.684, 10.029], [4.439, 0.126, 7.95], [0.883, 5.078, 13.641], [9.932, 1.533, 7.605], [2.393, 1.407, 11.348], [7.213, 2.111, 12.4], [3.519, 5.737, 12.481], [4.771, 2.489, 9.128], [2.601, 9.485, 13.35], [7.207, 5.837, 12.311], [3.667, 1.329, 8.752], [2.82, 6.627, 10.147], [2.744, 3.464, 5.678], [8.448, 7.494, 6.904], [1.26, 5.888, 14.984], [10.366, 1.559, 14.776], [3.612, 7.319, 6.634], [1.023, 6.096, 12.318], [7.721, 10.218, 6.166], [0.664, 5.128, 5.985], [2.115, 6.365, 8.683], [6.062, 6.389, 8.373], [7.205, 3.248, 13.534], [2.249, 4.91, 6.226], [8.604, 1.15, 8.459], [9.87, 1.815, 6.002], [5.238, 4.544, 10.858], [0.143, 8.572, 10.522], [8.877, 6.846, 10.641], [9.361, 3.34, 5.664], [0.924, 1.578, 5.537], [7.606, 2.42, 8.274], [9.434, 7.773, 8.182], [8.337, 8.736, 5.863], [10.063, 7.414, 9.607], [4.711, 6.505, 7.512], [6.07, 2.107, 11.281], [7.852, 10.403, 7.778], [7.052, 0.595, 13.018], [9.651, 4.77, 6.408], [9.295, 4.494, 7.98], [0.583, 6.238, 9.178], [6.132, 10.405, 5.82], [3.072, 6.178, 5.578], [3.33, 2.799, 11.403], [4.128, 8.732, 6.048], [7.008, 7.414, 7.598], [8.808, 6.131, 6.073], [6.715, 4.896, 8.362], [2.352, 7.602, 7.644], [2.602, 8.25, 12.304], [8.712, 0.802, 5.422], [3.721, 9.466, 14.454], [2.51, 1.845, 7.733], [9.106, 0.727, 9.962], [8.478, 7.799, 13.586], [0.796, 1.689, 11.239], [8.87, 1.861, 22.29], [3.552, 6.977, 18.188], [0.33, 8.758, 16.753], [6.86, 6.471, 14.843], [4.723, 1.796, 18.686], [8.839, 3.612, 20.336], [4.432, 10.474, 16.789], [2.316, 5.288, 18.364], [1.185, 8.847, 22.363], [1.839, 7.483, 17.219], [7.529, 5.294, 18.359], [2.273, 2.039, 18.362], [4.994, 5.349, 20.82], [8.873, 8.853, 22.299], [8.837, 10.6, 20.344], [1.142, 9.534, 14.156], [6.114, 3.603, 20.523], [3.624, 1.854, 22.302], [8.842, 7.111, 20.334], [1.456, 10.349, 17.338], [0.869, 7.106, 20.534], [3.555, 3.671, 18.201], [4.865, 3.522, 16.573], [10.085, 5.337, 18.658], [3.625, 8.844, 22.29], [7.583, 7.102, 21.916], [5.193, 1.206, 14.9], [10.249, 5.357, 20.821], [9.861, 4.51, 13.785], [7.105, 7.493, 17.276], [7.578, 3.607, 21.916], [3.59, 7.083, 20.342], [8.701, 6.986, 18.272], [3.25, 0.195, 18.316], [10.25, 8.852, 20.833], [3.584, 10.606, 20.345], [3.585, 3.594, 20.336], [3.623, 5.34, 22.296], [10.25, 1.855, 20.828], [1.183, 1.855, 22.358], [1.18, 5.355, 22.354], [7.581, 10.604, 21.924], [8.771, 3.151, 14.785], [9.859, 6.923, 16.635], [0.862, 3.605, 20.537], [2.334, 10.601, 21.933], [6.434, 8.85, 22.348], [0.863, 10.602, 20.55], [8.75, 3.658, 18.104], [6.311, 5.68, 16.706], [6.428, 5.354, 22.345], [4.68, 6.923, 16.592], [8.87, 5.361, 22.287], [0.906, 5.486, 16.893], [6.097, 1.457, 17.114], [7.61, 1.358, 15.492], [7.45, 2.21, 18.321], [2.333, 7.097, 21.927], [0.998, 1.95, 16.801], [2.64, 1.333, 15.474], [4.993, 1.854, 20.826], [9.776, 8.871, 18.486], [6.431, 1.86, 22.349], [10.054, 1.83, 18.422], [4.334, 8.828, 18.7], [5.001, 8.848, 20.823], [3.598, 3.018, 15.025], [6.109, 10.604, 20.539], [9.592, 9.723, 15.468], [2.334, 3.601, 21.925], [6.115, 7.099, 20.525], [4.845, 5.319, 18.652], [10.197, 3.627, 16.542], [5.722, 8.864, 16.884], [3.255, 4.154, 12.658], [7.715, 4.068, 16.208], [9.612, 8.276, 12.122], [6.592, 9.355, 14.997], [8.561, 0.375, 18.425], [2.663, 0.437, 12.585], [9.818, 10.417, 12.619], [2.226, 3.71, 16.448], [7.375, 8.069, 14.635], [5.423, 5.233, 12.667], [7.793, 6.43, 13.576], [1.985, 3.837, 13.553], [6.873, 10.282, 17.677], [3.872, 0.233, 15.316]]}, "run_times": ["melt and quench of 2 cells with the learned potential PET-MAD, 64 runs (160 atoms): 2,148 to 7,943 s each on 4 vCPUs (AMD EPYC, Intel Xeon).", "r²SCAN relaxation, 126 runs (160 atoms): 101 to 791 s each on 16 vCPUs (AMD EPYC, Intel Xeon).", "HSE06 single point, 4 runs (160 atoms): 426 to 880 s each on 16 vCPUs (AMD EPYC, Intel Xeon)."]}